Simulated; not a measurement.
{"formula": "Sc3SnB", "space_group": "Pm-3m", "property": "Seebeck coefficient against doping and temperature", "of": {"carriers": "holes"}, "method": {"name": "Boltzmann equation at a constant relaxation time, on HSE06's bands with spin–orbit coupling, as our own script fitted them to its levels and r²SCAN's", "program": "The DFT code and BoltzTraP2 26.3.1", "known_error": "In our tests on five undoped semimetals at 300 K, it had the wrong sign in two, and missed the measured coefficients by 8 to 79 μV/K, while it gave another, Fe₂VAl, a false gap of about 1 eV. In later tests with the DFT code on ScAs and WSi₂, whose bands overlap by over 1 eV, it had the right signs, and missed their small coefficients by up to 7 μV/K. Our only test on a doped crystal whose bands overlap by over 0.1 eV in r²SCAN was Cu₃SbSe₄, which is really a semiconductor, and there it missed measured coefficients by up to 370 μV/K."}, "notes": ["BoltzTraP2 interpolated the bands from 407 k-points that symmetry leaves distinct, and misses further points near the edges by about 4 meV.", "Each mass is that of one parabolic band with as many holes and the same conductivity or Seebeck coefficient. Those are of the holes alone, and count the undoped crystal's own among them.", "While one sign of carrier conducts, the coefficient depends on how the relaxation time changes with energy, and not on its length. The second set of values has scattering in proportion to the density of states, which in doped crystals missed measurements by more, nearly always falling short, and sometimes had the wrong sign. Among undoped semimetals it had the measured sign in CoSi, NbP, NbAs, TaAs and ScAs, but on r²SCAN's bands not in Fe₂VAl.", "Doping only moves the Fermi level in the static crystal's bands, which is crude at 10²¹ per cm³. Phonon drag and polarons are left out, and whether the crystal can be so doped or so heated isn't calculated."], "caution": "Some of these results are doubtful; see the notes after them.", "structure": {"cell": {"a": 4.647}, "sites": [["Sc", "3c", 0, 0.5, 0.5], ["Sn", "1a", 0, 0, 0], ["B", "1b", 0.5, 0.5, 0.5]], "relaxed_in": "r²SCAN", "starting_structure": "a measured one from the Crystallography Open Database"}, "values": {"net_doping_per_cm3": [1e+18, 1e+19, 1e+20, 1e+21], "seebeck_coefficient_microvolt_per_K": {"300 K": [22, 22, 27, 34], "600 K": [31, 32, 37, 55], "900 K": [35, 35, 40, 65]}, "seebeck_coefficient_with_scattering_by_density_of_states_microvolt_per_K": {"300 K": [-8, -7, -2, 30], "600 K": [-12, -11, -5, 37], "900 K": [-3, -3, 1, 35]}, "conductivity_over_relaxation_time_1e18_per_ohm_m_s": {"300 K": [39, 39, 41, 68], "600 K": [46, 46, 47, 69], "900 K": [53, 53, 54, 72]}, "undoped_seebeck_coefficient_microvolt_per_K": {"300 K": 22, "600 K": 31, "900 K": 35}, "undoped_seebeck_coefficient_with_scattering_by_density_of_states_microvolt_per_K": {"300 K": -8, "600 K": -12, "900 K": -3}, "undoped_conductivity_over_relaxation_time_1e18_per_ohm_m_s": {"300 K": 39, "600 K": 46, "900 K": 53}, "undoped_carriers_of_each_sign_per_cm3": {"300 K": 1.9e+20, "600 K": 3.1e+20, "900 K": 4.4e+20}, "fermi_level_below_the_valence_band_top_eV": {"300 K": [0.17, 0.17, 0.18, 0.28], "600 K": [0.16, 0.17, 0.18, 0.28], "900 K": [0.16, 0.16, 0.17, 0.27]}, "conductivity_mass_in_electron_masses": {"300 K": [0.3, 0.3, 0.31, 0.43], "600 K": [0.38, 0.38, 0.38, 0.47], "900 K": [0.45, 0.45, 0.45, 0.52]}, "seebeck_mass_in_electron_masses": {"300 K": [1.9, 1.9, 1.9, 1.4], "600 K": [1.6, 1.6, 1.6, 1.5], "900 K": [1.5, 1.5, 1.5, 1.4]}, "highest_power_factor_over_relaxation_time_1e10_W_per_m_K2_s": {"300 K": 8.4, "600 K": 21, "900 K": 31}, "doping_at_that_power_factor_per_cm3": {"300 K": 7e+20, "600 K": 1e+21, "900 K": 1e+21}, "seebeck_coefficient_at_that_power_factor_microvolt_per_K": {"300 K": 39, "600 K": 55, "900 K": 65}, "overlap_of_these_bands_eV": 0.24}, "ground_state": {"method": "r²SCAN", "program": "dft", "energy_above_hull_meV_per_atom": 0, "magnetic_order": "none"}, "notes_on_the_results": {"notes": ["The bands are r²SCAN's, corrected by a fit to HSE06's own levels at 54 k-points. Near the edges the fit misses a point that is left out of it by about 19 meV, on average.", "The bands have an overlap of 0.24 eV, against an overlap of 0.14 eV in r²SCAN with spin–orbit coupling. A narrow gap or an overlap can change much with the method, and these results with it.", "Within 0.3 eV of their top, the valence bands have maxima at Γ (one valley) and at a point near k = (0.14, 0.14, 0.01) (12 valleys, 0.15 eV lower). Here k is in the reciprocal axes of the conventional cell. Near the valence band's top the fit misses one of HSE06's own levels by 41 meV, so a valley there may be only the fit's, and the holes' masses and coefficients may be well off. Near the conduction band's bottom the fit misses one of HSE06's own levels by 47 meV. Valleys with a barrier of under 15 meV between them count as one.", "If the real crystal has a gap, even HSE06 may leave it too narrow or closed, since the structure was relaxed without one, which can move the bonds that set it.", "The undoped crystal's own electrons and holes change the coefficient by 10 μV/K or more up to 10²⁰ per cm³ at 300 K, up to 10²¹ at 600 K and up to 10²¹ at 900 K, and the second set's often at heavier doping and lower temperature too. Those values hang on the overlap, and on giving electrons and holes the same relaxation time.", "The undoped values hang on the overlap, and the coefficient above all on the assumption that electrons and holes have the same relaxation time. At 300, 600 and 900 K the two sets disagree even in its sign, so the bands alone don't settle it.", "The highest power factor is sought among the dopings of 10¹⁷ to 10²¹ per cm³ that give the coefficient the carriers' own sign, and leave the Fermi level within 0.5 eV of the overlap. At 600 and 900 K it is still rising at one of those limits. At 300, 600 and 900 K its coefficient is under 100 μV/K in size, so the carriers' own conduction of heat would leave a poor thermoelectric.", "The remaining notes are on the crystal's structure and ground state.", "Its volume ends 5% larger than in the measured structure from which it began, which is beyond the usual error."]}, "run_times": {"this_property": ["r²SCAN+SOC single point with band energies, 4 runs (5 atoms, 500 k-points): from 10 s (bands at 7 k-points) to 16 s (bands at 28 k-points) on 4 vCPUs (AMD EPYC), summing to 51 s.", "r²SCAN+SOC single point with band energies, 4 runs (5 atoms, 500 k-points): from 9 s (bands at 55 k-points) to 11 s (bands at 119 k-points) on 16 vCPUs (AMD EPYC), summing to 38 s.", "Gaussian-process model of a hybrid's correction to the bands, 4 runs: 2 to 3 s each on 4 vCPUs (AMD EPYC), summing to 9 s.", "HSE06+SOC single point with band energies, 3 runs (5 atoms, 5×5×5 k-mesh, light settings): from 4.7 min (bands at 13 k-points) to 6.9 min (bands at 18 k-points) on 16 vCPUs (AMD EPYC), summing to 17 min.", "BoltzTraP2, band interpolation and Boltzmann transport (5 atoms, 6 bands, 407 irreducible k-points): 16 s on 4 vCPUs (AMD EPYC).", "BoltzTraP2, band interpolation and search for valleys (5 atoms, 6 bands, 407 irreducible k-points): 17 s on 4 vCPUs (AMD EPYC).", "Together these used 4.8 vCPU-hours."]}}